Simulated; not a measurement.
{"formula": "MgIr4B4", "space_group": "P4_2/n", "property": "orbital make-up of the electronic states", "method": {"name": "r²SCAN, with Löwdin's projections of the states", "program": "our DFT code", "known_error": "In our tests on 61 crystals, our DFT code and VASP agreed within 0.05 eV on a centre and 1 point on a share nine times in ten, but another choice of orbitals often changes a share by 10 to 60% of itself, and typically moves a centre by 0.1 eV, or by 0.3 for an early metal's d and 0.7 for a metal's p."}, "notes": ["Our DFT code projects the states on free atoms' orbitals, made orthogonal by Löwdin's method, and our own script averages over energy, so counts and shares are approximate.", "A shell's centre is the mean energy of the middle 80% of its filled states, over all its element's atoms, and its marks are the means around their 10% and 90% points. Its count includes its share of the bonds, so a formally empty shell has one too.", "Energies are from the Fermi level, and states are counted down to −12 eV, or −17 for B 2p. A shell may have gaps between its marks, so its centre is a mean and needn't be a level. Weight in a distant band can pull a mark far out, and the centre too.", "Densities of states are of both spins, and are converged to about 5%, except beside narrow peaks and in dips. Those at the Fermi level are averaged over about 0.1 eV, so beside a steep edge they take in its tail.", "The rest of the states lies in shells that aren't named, such as most elements' outer s, or in no orbital, as between the atoms. Most metals' empty p shells aren't projected on, so their neighbours' counts and shares take in part of that weight.", "These states are calculated without spin–orbit coupling, which would split Ir 5d."], "values": {"filled_shells": {"Ir 5d": {"electrons_per_atom": 7.9, "centre_eV": -4.02, "lower_mark_eV": -7.4, "upper_mark_eV": -1.2}, "B 2p": {"electrons_per_atom": 2.6, "centre_eV": -5.44, "lower_mark_eV": -8.9, "upper_mark_eV": -2.1}}, "states_at_the_fermi_level_per_eV_per_atom": 0.47, "mean_states_per_eV_per_atom_in_ranges_from_the_fermi_level": {"−1.5 to 0 eV": 0.44, "−0.3 to 0 eV": 0.48, "0 to 0.3 eV": 0.3, "0 to 1.5 eV": 0.23}, "shares_at_the_fermi_level_percent": {"Ir 5d": 71, "B 2p": 16, "the rest": 13}, "states_at_the_fermi_level_per_eV_per_atom_of_its_element": {"Ir 5d": 0.74, "B 2p": 0.17}}, "structure": {"origin_choice": 2, "cell": {"a": 7.448, "c": 4.089}, "sites": [["Mg", "2a", 0.25, 0.25, 0.25], ["Ir", "8g", 0.0963, 0.6354, 0.6396], ["B", "8g", 0.0413, 0.9118, 0.6369]], "relaxed_in": "r²SCAN", "starting_structure": "a calculated one from the Alexandria database"}, "ground_state": {"method": "r²SCAN", "program": "our DFT code", "energy_above_hull_meV_per_atom": 23, "magnetic_order": "none"}, "notes_on_the_results": {"notes": ["Within 1.5 eV of the Fermi level the density of states, per eV and atom and averaged over about 0.1 eV, is highest (0.87) at −1.30 eV. It stays above half of that from −1.53 to −0.98 eV, which reaches beyond those 1.5 eV. Within 1.5 eV of the Fermi level it is lowest (0.10) at +0.60 eV."]}, "run_times": {"this_property": ["Our DFT code, r²SCAN single point with density of states (18 atoms, 225 k-points, 1,296-point k-mesh for the density of states): 64 s on 16 vCPUs (Intel Xeon)."]}}